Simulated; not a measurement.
{"formula": "Sb2Te3", "space_group": "R-3m", "property": "a dopant's or impurity's charge states, levels and formation energy", "of": {"defect": "interstitial N"}, "series": ["Guests between the atoms in Sb2Te3 (R-3m)", "N between the atoms in different crystals"], "results": {"r²SCAN+rVV10": {"method": {"name": "r²SCAN+rVV10 supercell at one k-point, searched from several starting structures in PBEsol, corrected for its size, and set against HSE06's band edges, with the energies of the states that are stable or nearly so from a larger supercell of 95 atoms at four k-points", "program": "VASP 6.6.1 for the supercells and the alignment of the band edges, and our DFT code for the host's permittivities, gap in HSE06 and competing phases, with our own scripts for the search, the relaxations and the size correction", "known_error": "As it's run here, against 10 measured levels of interstitials (all in Si or Ge), this method was 0.08 eV off on average, or 7% of the gap (18% at worst), where guessing mid-gap is 27% off. Any that it didn't find in the gap (2) count as at its edge. That passed our mark. For impurities of all sorts it missed our pass mark in Ge, since it lacked over a fifth of the levels and it often mistook the change from one guest to another: 29 levels were 24% of the gap off on average, and mostly too high. The tests of the method as it's run here weren't blind: the calculation, and our rules for which values count, were refined after results on those cases had been seen, though nothing was fitted to them. Formation energies were checked only for 8 interstitial 3d metals in Si, and were 0.43 eV (16%) from measured ones on average, and mostly too low.", "formation_energies": "They are VASP's, all raised by 0.12 eV, which is our DFT code's difference from it on single points at a charge of −1, each with its own elements. That is because VASP's PAW files here are lighter."}, "values": {"host_band_gap_in_HSE06_eV": 0.43, "stable_charges": [-1, -3], "further_charges_may_be_stable": true, "transition_levels": [{"charges": "-1/-3", "above_valence_band_eV": 0.29, "below_conduction_band_eV": 0.14}], "formation_energy_with_fermi_level_at_valence_band_top_eV": {"-1": 3.34, "-3": 3.92}, "formation_energy_with_fermi_level_in_mid_gap_eV": 3.13, "growth_for_these_energies": {"favours_the_defect": "most", "chemical_potentials_from_elements_at_0_K_eV": {"N": -1.03}, "in_equilibrium_with": ["N₂ gas at 1000 K and 1 bar"]}}, "bader_charges": {"method": "Bader's partition of r²SCAN+rVV10's density in our DFT code, on VASP's structures and spins, in units of e. They are usually much smaller than formal charges.", "by_the_cell's_charge": {"−1": {"guest": -1.46, "nearest_neighbours": [{"element": "Sb", "count": 2, "mean_charge": 0.95, "in_the_perfect_crystal": 0.59}, {"element": "Te", "count": 1, "mean_charge": 0.26, "in_the_perfect_crystal": -0.35}]}, "−3": {"guest": -1.49, "nearest_neighbours": [{"element": "Sb", "count": 3, "mean_charge": 0.86, "in_the_perfect_crystal": 0.59}]}}}, "second_code": {"method": "Our DFT code repeated the stable states in r²SCAN+rVV10 as single points on VASP's structures and spins, with its own PAW files and its own energies of the elements. It then searched each for a lower electronic state, with the spin free and the atoms held. The structures, the band edges, any change in a larger supercell and any hydrogen-like estimate are taken from the first calculation, so those aren't checked.", "levels_above_valence_band": {"(−1/−3)": {"VASP_eV": 0.29, "dft_eV": 0.29, "difference_as_percent_of_the_gap": 1.2}}, "formation_energy_from_the_elements_in_mid_gap": {"VASP_eV": 1.98, "dft_eV": 2.1, "difference_as_percent": 6.2}, "search_by_charge": {"−1": "It found no state more than 0.05 eV lower.", "−3": "It found no state more than 0.05 eV lower."}}}, "HSE06": {"method": {"name": "HSE06 supercell at one k-point, with the atoms relaxed from where r²SCAN+rVV10 left them after a search in PBEsol, and corrected for its size, with r²SCAN+rVV10's changes of energy in a larger supercell of 95 atoms at four k-points", "program": "Our DFT code, after the semilocal runs in VASP 6.6.1, with our own scripts for the search, the relaxations and the size correction", "known_error": "As it's run here, against 9 measured levels of interstitials (all in Si or Ge), this method was 0.13 eV off on average, or 12% of the gap (28% at worst), where guessing mid-gap is 26% off. Any that it didn't find in the gap (2) count as at its edge. That missed our pass mark, since it lacked over a fifth of the levels. It gave no value for 1 more. For impurities of all sorts it missed our pass mark in Ge, since it lacked over a fifth of the levels and it often mistook the change from one guest to another: 30 levels were 24% of the gap off on average, and mostly too high. The tests of the method as it's run here weren't blind: the calculation, and our rules for which values count, were refined after results on those cases had been seen, though nothing was fitted to them."}, "values": {"host_band_gap_eV": 0.47, "stable_charges": null, "transition_levels": [{"charges": "0/-1", "above_valence_band_eV": null, "below_conduction_band_eV": null}, {"charges": "-1/-3", "above_valence_band_eV": 0.31, "below_conduction_band_eV": 0.16}]}}, "DD-RSH-CAM": {"method": {"name": "DD-RSH-CAM supercell at one k-point, with the atoms relaxed from where r²SCAN+rVV10 left them after a search in PBEsol, and corrected for its size, with r²SCAN+rVV10's changes of energy in a larger supercell of 95 atoms at four k-points", "program": "Our DFT code, after the semilocal runs in VASP 6.6.1, with our own scripts for the search, the relaxations and the size correction", "known_error": "As it's run here, against 9 measured levels of interstitials (all in Si or Ge), this method was 0.23 eV off on average, or 20% of the gap (54% at worst), and mostly too high, where guessing mid-gap is 26% off. Any that it didn't find in the gap (2) count as at its edge. That missed our pass mark, since it lacked over a fifth of the levels. It gave no value for 1 more. For impurities of all sorts it missed our pass mark in Ge, since it lacked over a fifth of the levels and it often mistook the change from one guest to another: 30 levels were 23% of the gap off on average, and mostly too high. The tests of the method as it's run here weren't blind: the calculation, and our rules for which values count, were refined after results on those cases had been seen, though nothing was fitted to them."}, "values": {"host_band_gap_eV": 0.28, "stable_charges": null, "transition_levels": [{"charges": "0/-1", "above_valence_band_eV": null, "below_conduction_band_eV": null}, {"charges": "-1/-3", "above_valence_band_eV": 0.2, "below_conduction_band_eV": 0.08}]}}}, "agreement": "This defect has no settled list of stable charges in HSE06 or DD-RSH-CAM, so the functionals aren't compared on those, or on whether it has donor or acceptor levels. The one level that can be compared is (−1/−3): r²SCAN+rVV10, HSE06 and DD-RSH-CAM put it 67%, 66% and 71% of the way up their gaps, and differ by 5% of the gap. Levels that aren't settled in HSE06 and DD-RSH-CAM are left out of this comparison, and may differ more. These results aren't independent: the hybrids start from r²SCAN+rVV10's structures and spins, or from each other's, and try no other charge, and r²SCAN+rVV10 takes HSE06's band edges.", "formation_energy_from_the_elements_in_mid_gap": {"about": "The guest comes from its element at 0 K, and any atom that it replaces returns to its own, so no compound limits their chemical potentials. The Fermi level is in the middle of HSE06's gap, and each method has its own lowest charge there. The elements have r²SCAN's structures and magnetic orders in each method, but for weak moments and moves worth under 0.05 eV, and any change that r²SCAN found in a larger supercell is added in each. Unless it's noted otherwise, the r²SCAN and rev-vdW-DF2 values are VASP's, shifted by our DFT code's difference from it on single points in r²SCAN. The HSE06 value comes from the same code and supercells as its levels, with no dispersion forces. The rev-vdW-DF2 value comes from single points in VASP on r²SCAN's structures and spins, at each charge within 0.5 eV of the lowest in r²SCAN. HSE06's and rev-vdW-DF2's formation energies haven't been checked against measurements.", "r²SCAN+rVV10": {"program": "VASP, shifted towards our DFT code", "charge": -1, "energy_eV": 2.1}, "HSE06": {"no_value": "It isn't settled in this method."}, "rev-vdW-DF2": {"program": "VASP, shifted towards our DFT code", "charge": -1, "energy_eV": 2.06}, "agreement": {"on_the_sign": "they agree", "spread_eV": 0.04, "spread_as_percent_of_the_mean_size": 2}}, "explaining_quantities": {"about": "These are for the first supercell, and the charges that came out stable, except those whose energy is only an estimate. Each functional relaxes from the last one's structure, and stops once it's predicted to gain under 8 meV more (16 in r²SCAN, after its first step), so distances may be a few hundredths of an Å off its own minimum, or still the last one's. One k-point can split bonds that should be equal, by as much as 6% for a soft centre in a narrow gap, and so a splitting of that size doesn't show a real distortion. A guest's move off its site may be false too. Orbitals are Kohn–Sham ones at the supercell's one k-point, which misses the band edges, and count from that functional's own valence-band top with no correction for the cell's charge, so they aren't transition levels. The nearest atoms needn't all be bonded.", "host_band_edges_on_r²SCAN+rVV10's_structure_with_the_mean_potentials_aligned": {"r²SCAN+rVV10": {"valence_band_top_eV": 0.0, "conduction_band_bottom_eV": 0.26}, "HSE06": {"valence_band_top_eV": -0.16, "conduction_band_bottom_eV": 0.27}}, "host_static_permittivity_in_r²SCAN_principal_values": [32.1, 232.4, 232.4], "r²SCAN+rVV10": {"moments_and_shares": "within VASP's atomic spheres", "by_charge": {"-1": {"nearest_atoms_Å": {"Te": [2.07, 3.28], "Sb": [2.07, 2.07]}, "largest_move_of_a_host_atom_Å": 0.75, "the_cell's_moment_μB": 0, "highest_filled_orbital": {"eV": -0.28, "percent_on_the_guest": 1}, "lowest_empty_orbital": {"eV": 0.42, "percent_on_the_guest": 1}}, "-3": {"nearest_atoms_Å": {"Sb": [2.09, 2.09, 2.1], "Te": [3.03]}, "largest_move_of_a_host_atom_Å": 0.65, "the_cell's_moment_μB": 0, "highest_filled_orbital": {"eV": -0.2, "percent_on_the_guest": 1}, "lowest_empty_orbital": {"eV": 0.45, "percent_on_the_guest": 3}}}}, "HSE06": {"moments_and_shares": "Hirshfeld's and Voronoi's, in our DFT code", "by_charge": {"-1": {"is_settled": false, "nearest_atoms_Å": {"Te": [2.05, 3.28], "Sb": [2.05, 2.05]}, "largest_move_of_a_host_atom_Å": 0.75, "the_cell's_moment_μB": 0, "highest_filled_orbital": {"eV": -0.28, "percent_on_the_guest": 1}, "lowest_empty_orbital": {"eV": 0.72, "percent_on_the_guest": 1}}, "-3": {"is_settled": false, "nearest_atoms_Å": {"Sb": [2.07, 2.07, 2.09], "Te": [3.02]}, "largest_move_of_a_host_atom_Å": 0.66, "the_cell's_moment_μB": 0, "highest_filled_orbital": {"eV": -0.21, "percent_on_the_guest": 1}, "lowest_empty_orbital": {"eV": 0.73, "percent_on_the_guest": 2}}}}, "DD-RSH-CAM": {"moments_and_shares": "Hirshfeld's and Voronoi's, in our DFT code", "by_charge": {"-1": {"is_settled": false, "nearest_atoms_Å": {"Te": [2.06, 3.28], "Sb": [2.06, 2.06]}, "largest_move_of_a_host_atom_Å": 0.75, "the_cell's_moment_μB": 0, "highest_filled_orbital": {"eV": -0.29, "percent_on_the_guest": 1}, "lowest_empty_orbital": {"eV": 0.51, "percent_on_the_guest": 1}}, "-3": {"is_settled": false, "nearest_atoms_Å": {"Sb": [2.08, 2.08, 2.1], "Te": [3.03]}, "largest_move_of_a_host_atom_Å": 0.65, "the_cell's_moment_μB": 0, "highest_filled_orbital": {"eV": -0.21, "percent_on_the_guest": 1}, "lowest_empty_orbital": {"eV": 0.54, "percent_on_the_guest": 2}}}}}, "structure": {"host": {"relaxed_in": "r²SCAN+rVV10", "relaxed_by": "our DFT code", "cell": {"a": 4.286, "c": 30.922}, "sites": [["Sb", "6c", 0, 0, 0.3973], ["Te", "3a", 0, 0, 0], ["Te", "6c", 0, 0, 0.2145]], "starting_structure": "a measured one from the Crystallography Open Database"}, "defect_in_r²SCAN+rVV10": {"supercell_vectors_Å": [[10.716, -3.712, 0.0], [-4.286, 2.475, -10.307], [0.0, 14.849, 0.0]], "the_16_nearest_atoms_from_the_guest_by_charge_Å": {"-1": [["Te", -0.51, 1.15, -1.64], ["Sb", 1.83, -0.53, 0.82], ["Sb", -1.91, -0.49, 0.63], ["Te", -0.25, -1.78, 2.75], ["Sb", -0.33, 3.4, 0.31], ["Te", 1.95, -2.96, -1.04], ["Te", 1.86, 2.07, 2.64], ["Te", -2.29, -2.95, -1.06], ["Te", -2.39, 2.07, 2.58], ["Te", 3.91, 0.8, -1.05], ["Sb", -0.19, -4.2, 0.58], ["Te", -0.19, -1.62, -3.96], ["Sb", -0.34, 0.84, 4.54], ["Te", -4.6, 0.81, -1.11], ["Te", 1.93, 2.15, -4.02], ["Te", 1.94, 4.64, -1.09]], "-3": [["Sb", 0.04, 2.02, -0.51], ["Sb", -1.75, -0.96, -0.62], ["Sb", 1.76, -1.01, -0.56], ["Te", -0.02, -2.92, 0.79], ["Te", 2.49, 1.45, 0.99], ["Te", -2.49, 1.51, 0.91], ["Te", -0.03, -0.11, -3.22], ["Te", -0.03, -0.03, 3.64], ["Te", 4.28, -2.52, 0.77], ["Te", -0.04, 5.03, 0.76], ["Te", -4.37, -2.51, 0.77], ["Sb", 4.34, 2.51, -1.09], ["Te", 2.07, 3.6, -3.03], ["Te", 4.19, -0.02, -2.99], ["Te", -2.15, 3.61, -2.99], ["Sb", -4.46, 2.46, -1.02]]}}}, "notes": {"on all the methods": ["Charges from −1 to −3 were calculated, in a supercell of 50 atoms whose images lie 11.3 Å apart. There, at one mean-value k-point, away from Γ, VASP relaxed 43 defect structures with PBEsol, and then, with r²SCAN+rVV10, the best at each charge that the defect held. A relaxation stops, often at its first step in the second functional, once it is predicted to gain under 4 meV more in the first or 8 meV in the second (16 after its first step), and that gain is counted. One that runs out of steps may have up to 50 meV left. The size correction (after Kumagai and Oba) uses a static permittivity of 32 to over 200 by axis. Across a direct gap of only 0.29 eV that permittivity may be too large, and so the correction too small. It may also be unconverged. Of the structures in PBEsol, 24 began from random places, at charges of −1 and −3, and twelve of these came to no usable end. Where PBEsol left other forms near the best there, the lowest few were relaxed in r²SCAN+rVV10 too. Last, two in PBEsol began from the best structure of a nearby charge. That stage, with its finds carried to nearby charges, lowered the first supercell's own state by 0.07 eV at −1.", "Only its likeliest places and some random ones were calculated, so a lower one may have been missed.", "A guest that takes a host atom's site, and leaves that atom between the others, can count as this defect too, but the search often misses such forms. The values aren't compared with those of the two as separate defects, which may cost less.", "Only the nearest neighbours are listed, so longer bonds may be left out.", "Every value leaves out spin–orbit coupling, which in r²SCAN+rVV10 narrows the host's gap by 0.16 eV (59%).", "The host was relaxed with its symmetry kept. On a coarser k-mesh that both codes took, VASP's gap with the supercell's PAW files differs from our DFT code's in HSE06 by −0.080 eV (−18.4%), and in DD-RSH-CAM by −0.078 eV (−27.9%). The conduction-band bottom is set by our DFT code's gap, so depths below it from VASP's cells would change by as much against VASP's own.", "DD-RSH-CAM's share of exact exchange comes from the electronic permittivity in r²SCAN, and wasn't made self-consistent. Fitted to the screening in the random-phase approximation on r²SCAN's bands, its inverse range is 1.18 Å⁻¹.", "Spin–orbit coupling closes the host's gap in r²SCAN, or nearly does, and may invert its bands, so that gap's change may understate how far the edges move.", "The search can still miss a lower structure. In 91 settled defects of a random sample, twelve further random starting structures at each charge that they held lowered the least energy at some Fermi level by over 0.1 eV in 11, in r²SCAN's first supercell. The median of those falls was 0.4 eV (17% of the gap), and the largest 1.9 eV. Counting unstable charges too, 27 of 424 states fell by over 0.1 eV. This record's values include no such further random structures.", "At a charge of −1, the stage with random starts replaced the search's earlier state, for a gain of under 0.5 eV. That earlier state didn't go on to any larger supercell or hybrid, where it could be the lower. ", "To scale any error here, 0.1 eV is 23% of this crystal's gap in HSE06. The tests and other runs of ours that the methods' notes cite mostly used earlier builds of the programs."], "on r²SCAN+rVV10": ["Aligned by the mean electrostatic potential, HSE06's valence-band top lies 0.16 eV below r²SCAN+rVV10's, and its conduction-band bottom 0.02 eV above r²SCAN+rVV10's, whose gap is 0.26 eV with the supercell's settings. Unless it is said below, a deep level stays put while those edges move, so its depth changes by that edge's shift.", "With r²SCAN+rVV10, VASP also relaxed the states that are stable or nearly so in a larger supercell, of 95 atoms whose images lie 14.9 Å apart, and corrected them likewise. That changed their energies by +0.21 eV at −1 and +0.07 eV at −3. In that cell they and the perfect crystal were last relaxed with four k-points in place of one, which by itself changed their energies by up to 0.26 eV. The results include those changes, while the structures are the first cell's. Any other charge takes the change of the nearest one that was repeated. Counting from the valence-band top, the first cell alone gave (0/−1) shallow, under 0.01 eV from the valence-band top by a hydrogen-like model; (−1/−3) at 0.36 eV. Not all of that is settled. A still larger cell might move the formation energy by up to as much again, either way.", "The level (−1/−3) takes more than one electron at once, and there the charge −2 lies at most 0.14 eV higher (which is what a free electron adds to the charge of −1), so the size of any negative U isn't known.", "At a charge of −3, it has 3 Sb at 2.09 Å. At a charge of −1, it has 2 Sb at 2.07 Å and 1 Te at 2.07 Å, and one Te atom has moved 0.7 Å away from it, and two Te have formed a bond of 3.22 Å.", "From its element at 0 K, whatever else that would form, it costs 1.03 eV less.", "No run was made at a positive charge, since the search stops where PBEsol shows no level of the defect's own for more holes, so such a state isn't ruled out. That near the conduction-band bottom, and at so high a charge, (−1/−3) may not lie in the gap at all, given the error of the correction for the cell's size.", "No charge more positive than −1 was calculated. The defect may rearrange again to take more carriers, so which of those are stable isn't known.", "These numbers aren't settled, and are only for information. With the Fermi level at the valence-band top, the formation energy came out at 3.34 eV at a charge of 0. Counted from the valence-band top, the runs put the level (0/−1) at 0.00 eV.", "N₂ is taken as no richer than at 1000 K and 1 bar, and all else is at 0 K.", "The chemical potentials rest on energies at 0 K in r²SCAN+rVV10, by our DFT code, of the elements, the host and any competing phases, each relaxed within its symmetry and searched for lower magnetic states in small cells. Those phases were picked from lists of known and predicted crystals by earlier calculations and learned potentials' estimates, so one may have been missed. Unmeasured cells that seem to be only the host with a little of the guest weren't counted."], "on HSE06": ["Our DFT code then relaxed the perfect cell and two of the defect's structures in HSE06, on the same lattice but without dispersion forces. The perfect cell's atoms moved by up to 0.03 Å, which gained 0.04 eV, and the defect's structures were given the same moves beforehand. The valence-band top and the gap of 0.47 eV are HSE06's by our DFT code for the crystal's own cell, whose atoms were relaxed likewise, but on a k-mesh and with its symmetry kept. That widened the gap by 0.04 eV.", "The study in r²SCAN has these doubts. No charge more positive than −1 was calculated. The defect may rearrange again to take more carriers, so which of those are stable isn't known. The hybrid started only from its structures, so a level beside a charge of 0 isn't settled here either.", "At each structure's end our DFT code searched for a lower electronic state, with the net spin free. The atoms were held in that search, so it can miss a state that is lower only once they have moved. For the states that count it found none more than 0.03 eV lower.", "With r²SCAN+rVV10, VASP also relaxed the states that are stable or nearly so in a larger supercell, of 95 atoms whose images lie 14.9 Å apart, and corrected them likewise. That changed their energies by +0.21 eV at −1 and +0.07 eV at −3. In that cell they and the perfect crystal were last relaxed with four k-points in place of one, which by itself changed their energies by up to 0.26 eV. HSE06 wasn't run in that cell, and its energies at those charges are given the same changes. Any other charge takes the change of the nearest one that was repeated.", "As the Fermi level rises through the gap, the defect's charge seems to go from 0 to −1, then −3. (0/−1) is shallow: no supercell had that charge, and a hydrogen-like model with a calculated band mass of 0.13 free-electron masses binds it by under 0.01 eV. (−1/−3) lies 0.31 eV above the valence-band top and 0.16 eV below the conduction-band bottom. It takes more than one electron at once, and there the charge −2 lies at most 0.16 eV higher (which is what a free electron adds to the charge of −1), so the size of any negative U isn't known. No positive state was found to be stable in the gap.", "Counting from the valence-band top, the study from r²SCAN+rVV10's energies, in HSE06's gap of 0.43 eV on r²SCAN's structure, has (0/−1) shallow, under 0.01 eV from the valence-band top by a hydrogen-like model; (−1/−3) at 0.29 eV. Not all of that study's levels are settled.", "At a charge of −3, it has 3 Sb at 2.08 Å. At a charge of −1, it has 2 Sb at 2.05 Å and 1 Te at 2.05 Å, and one Te atom has moved 0.8 Å away from it, and two Te have formed a bond of 3.26 Å.", "The defect's own relaxation in HSE06 gained 0.05 eV at −1 and 0.04 eV at −3.", "No run was made at a charge of 0, so a deeper state there isn't ruled out. No run was made at a positive charge, since the search stops where PBEsol shows no level of the defect's own for more holes, so such a state isn't ruled out. That near the conduction-band bottom, and at so high a charge, (−1/−3) may not lie in the gap at all, given the error of the correction for the cell's size."], "on DD-RSH-CAM": ["Our DFT code then relaxed the perfect cell and two of the defect's structures in DD-RSH-CAM, on the same lattice but without dispersion forces. The perfect cell's atoms moved by up to 0.01 Å, which gained 0.00 eV, and the defect's structures were given the same moves beforehand. The valence-band top and the gap of 0.28 eV are DD-RSH-CAM's by our DFT code for the crystal's own cell, whose atoms were relaxed likewise, but on a k-mesh and with its symmetry kept. That hardly changed the gap. DD-RSH-CAM's share of exact exchange falls from 100% at short range to 3% at long range, which is the inverse of the crystal's electronic permittivity, and is half way between at 0.4 Å.", "The study in r²SCAN has these doubts. No charge more positive than −1 was calculated. The defect may rearrange again to take more carriers, so which of those are stable isn't known. The hybrid started only from its structures, so a level beside a charge of 0 isn't settled here either.", "At each structure's end our DFT code searched for a lower electronic state, with the net spin free. The atoms were held in that search, so it can miss a state that is lower only once they have moved. For the states that count it found none more than 0.03 eV lower.", "With r²SCAN+rVV10, VASP also relaxed the states that are stable or nearly so in a larger supercell, of 95 atoms whose images lie 14.9 Å apart, and corrected them likewise. That changed their energies by +0.21 eV at −1 and +0.07 eV at −3. In that cell they and the perfect crystal were last relaxed with four k-points in place of one, which by itself changed their energies by up to 0.26 eV. DD-RSH-CAM wasn't run in that cell, and its energies at those charges are given the same changes. Any other charge takes the change of the nearest one that was repeated.", "As the Fermi level rises through the gap, the defect's charge seems to go from 0 to −1, then −3. (0/−1) is shallow: no supercell had that charge, and a hydrogen-like model with a calculated band mass of 0.13 free-electron masses binds it by under 0.01 eV. (−1/−3) lies 0.20 eV above the valence-band top and 0.08 eV below the conduction-band bottom. It takes more than one electron at once, and there the charge −2 lies at most 0.08 eV higher (which is what a free electron adds to the charge of −1), so the size of any negative U isn't known. No positive state was found to be stable in the gap.", "Counting from the valence-band top, the study from r²SCAN+rVV10's energies, in HSE06's gap of 0.4 eV, has (0/−1) shallow, under 0.01 eV from the valence-band top by a hydrogen-like model; (−1/−3) at 0.29 eV. That puts (−1/−3) 0.14 eV below HSE06's conduction-band bottom. Not all of that study's levels are settled.", "At a charge of −3, it has 3 Sb at 2.08 Å. At a charge of −1, it has 2 Sb at 2.06 Å and 1 Te at 2.06 Å, and one Te atom has moved 0.7 Å away from it, and two Te have formed a bond of 3.23 Å.", "The defect's own relaxation in DD-RSH-CAM gained 0.02 eV at −1 and 0.02 eV at −3.", "No run was made at a charge of 0, so a deeper state there isn't ruled out. No run was made at a positive charge, since the search stops where PBEsol shows no level of the defect's own for more holes, so such a state isn't ruled out. That near the conduction-band bottom, and at so high a charge, (−1/−3) may not lie in the gap at all, given the error of the correction for the cell's size."]}, "run_times": ["HSE06 single point, with a search for lower states, in our DFT code (50 atoms): 991 s on 8 vCPUs (Intel Xeon).", "HSE06 relaxation, with a search for lower states, in our DFT code, 3 runs (50 to 51 atoms): 761 to 1,216 s each on 8 vCPUs (AMD EPYC, Intel Xeon).", "HSE06 band edges of the host in our DFT code, 2 runs (5 atoms): 34 to 36 s each on 16 vCPUs (Intel Xeon).", "HSE06 relaxation of the host's own cell in our DFT code (5 atoms): 22 s on 8 vCPUs (Intel Xeon).", "DD-RSH-CAM single point, with a search for lower states, in our DFT code (50 atoms): 752 s on 8 vCPUs (Intel Xeon).", "DD-RSH-CAM relaxation, with a search for lower states, in our DFT code, 3 runs (50 to 51 atoms): 661 to 2,680 s each on 8 vCPUs (Intel Xeon).", "DD-RSH-CAM band edges of the host in our DFT code, 2 runs (5 atoms): 21 to 30 s each on 16 vCPUs (AMD EPYC, Intel Xeon).", "DD-RSH-CAM relaxation of the host's own cell in our DFT code (5 atoms): 43 s on 8 vCPUs (Intel Xeon).", "HSE06 single point of a reference in our DFT code (2 atoms): 8 s on 8 vCPUs (AMD EPYC).", "r²SCAN+rVV10 single point, with a search for lower states, in our DFT code, 3 runs (50 to 51 atoms): 61 to 209 s each on 8 vCPUs (AMD EPYC, Intel Xeon).", "r²SCAN+rVV10 single point of a reference in our DFT code (2 atoms): 3 s on 8 vCPUs (AMD EPYC)."]}